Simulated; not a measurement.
{"material": "amorphous Ge₃₂Sn₁₁Se₂₉Te₂₈", "family": "selector and phase-change alloys", "design": {"base": "Ge", "second": "Te", "second_percent": 28, "third": "Se", "third_percent": 29, "fourth": "Sn", "fourth_percent": 11}, "nominal_atomic_percent": {"Ge": 32.0, "Se": 29.0, "Sn": 11.0, "Te": 28.0}, "method": "One cell of this glass, which learned potentials quenched from the melt and DFT then relaxed. One cell's values scatter about the glass's. The melts were cooled under a load, which was chosen to bring six trial glasses near their measured densities. So fast a quench leaves more disorder than a real glass has, and the composition may really crystallise or unmix. VASP then calculated the cells in r²SCAN+rVV10 at one k-point, without spin. A cell counts as relaxed if no force is over 0.15 eV/Å. A learned potential proposes how the ions follow a strain or a field, and directions in which it slides are pinned. That can leave one cell's modulus a fifth too high. The moduli are Voigt's averages, an upper bound. Neighbours are counted within 0.4 Å of the sum of their covalent radii but not across four-membered rings, and their means are over the atoms. The mean bond length averages each kind of bond's median. The formation energy is from the elements' crystals and molecules, whose runs had their own cutoff and k-meshes, with no correction. The electrons' responses are plain r²SCAN's. The spectrum is of independent electrons on a finer mesh, with the empty bands raised by HSE06's shift. Tauc's line is fitted where α is 100,000 to 400,000 per cm. The index is at 1550 nm, from that spectrum alone. The index leaves out the defects' absorption, below the Tauc gap or under 0.25 eV in r²SCAN. A nearly gapless cell's index can be a fifth from the others'.", "check_against_measurements": {"summary": "Against measurements on chalcogenide films and glasses, this method's mean error, and its root-mean-square error in a change, were: density 3% low and 4% (32 cases, and 1 with no value); Young's modulus 14% low and 20% (32 cases); index 7% high and 11% (18 cases); dielectric constant κ 4% high and 24% (8 cases, and 2 with no value); Tauc gap 22% low and 29% (27 cases). Over amorphous materials of all sorts, they were 1% high and 2% for 50 bond lengths, and 1% high and 13% for 53 coordination numbers. Between like materials the Tauc gap did no better than predicting no change. There were too few cases to judge dielectric constant κ. No formation energy or thermal conductivity was compared.", "properties": {"density": {"bar": "met", "least_change_taken_as_resolved": "10%"}, "Young's modulus": {"bar": "missed, with an error in a change of 20%, against a bar of 13% and 44% for predicting no change", "least_change_taken_as_resolved": "22%"}, "refractive index": {"bar": "missed, with an error in a change of 11%, against a bar of 3.5% and 22% for predicting no change", "least_change_taken_as_resolved": "13%"}, "mean bond length": {"bar": "missed, with an error in a change of 2.7% among films, against a bar of 2% and 22% for predicting no change", "least_change_taken_as_resolved": "4%"}, "mean coordination number": {"bar": "missed, with an error in a change of 13% (15% among films), against a bar of 10% and 69% for predicting no change", "least_change_taken_as_resolved": "17%"}}, "failed": {"Tauc gap, between like materials": "an error in a change of 29%, against a bar of 9% and 24% for predicting no change"}}, "atoms_in_the_cell": {"Ge": 32, "Se": 29, "Sn": 11, "Te": 28}, "density_g_per_cm3": 5.208, "youngs_modulus_gpa": 25.045, "mean_coordination": 2.88, "mean_bond_length_angstrom": 2.634, "formation_energy_ev_per_atom": -0.112, "refractive_index": 3.752, "tauc_gap_ev": 0.791, "bulk_modulus_gpa": 18.018, "shear_modulus_gpa": 9.873, "hse06_gap_between_levels_at_gamma_ev": 0.309, "failures": ["It gave no response to a field. Its gap in r²SCAN is under 0.25 eV, which is too narrow for a finite field."], "structure_from_the_learned_potential": {"cubic_cell_side_angstrom": 14.425, "positions_angstrom": {"Ge": [[10.456, 6.109, 7.252], [4.763, 0.686, 0.974], [11.521, 12.11, 13.978], [8.979, 11.142, 4.624], [13.813, 12.438, 9.877], [1.831, 1.074, 4.072], [9.792, 10.875, 1.124], [8.976, 0.315, 4.668], [8.403, 5.486, 6.014], [5.888, 7.266, 4.126], [9.588, 4.311, 10.865], [8.212, 0.39, 2.293], [8.313, 2.773, 9.419], [7.617, 1.467, 12.791], [2.378, 8.508, 12.333], [1.85, 13.004, 14.302], [12.522, 12.202, 3.309], [12.447, 1.511, 3.496], [6.378, 11.949, 8.775], [1.869, 3.491, 11.102], [3.706, 4.387, 3.602], [0.228, 7.277, 11.534], [8.51, 4.908, 13.056], [1.321, 1.096, 11.692], [3.696, 9.657, 10.503], [10.109, 11.765, 10.145], [0.141, 4.979, 4.076], [7.461, 10.148, 12.108], [13.038, 5.38, 9.811], [12.445, 10.27, 12.445], [4.919, 8.689, 0.509], [13.161, 7.996, 5.041]], "Se": [[3.097, 14.23, 12.537], [13.433, 11.476, 0.99], [6.724, 1.466, 10.612], [11.696, 0.053, 1.793], [8.317, 8.98, 0.837], [2.03, 3.323, 5.151], [10.862, 10.171, 3.176], [8.562, 12.279, 11.875], [9.917, 1.111, 12.945], [3.11, 11.848, 9.83], [10.468, 13.03, 5.293], [6.066, 1.361, 2.845], [7.785, 7.719, 5.48], [7.07, 6.667, 12.487], [4.402, 6.067, 5.553], [0.185, 11.058, 11.657], [0.57, 4.033, 9.188], [11.747, 13.496, 10.456], [10.291, 5.492, 0.069], [13.0, 8.018, 13.213], [0.403, 6.92, 6.365], [11.827, 3.539, 11.144], [6.331, 14.189, 13.806], [11.279, 9.722, 10.429], [9.678, 1.215, 8.408], [12.512, 6.61, 3.291], [7.074, 3.353, 14.139], [3.661, 13.111, 1.587], [13.9, 1.326, 13.097]], "Sn": [[12.244, 1.891, 8.875], [5.338, 13.032, 4.672], [9.434, 6.855, 2.311], [0.861, 1.118, 1.007], [9.953, 2.136, 0.977], [5.055, 2.425, 6.109], [9.252, 8.225, 12.81], [2.525, 8.174, 4.924], [2.663, 10.972, 7.305], [14.151, 8.8, 1.443], [14.154, 8.549, 8.662]], "Te": [[9.58, 6.6, 9.657], [13.572, 3.348, 2.019], [5.602, 10.722, 6.496], [3.095, 14.174, 6.107], [7.063, 0.192, 6.481], [2.722, 8.165, 8.578], [1.961, 6.359, 2.567], [5.009, 9.508, 3.153], [8.464, 4.053, 3.788], [3.843, 1.929, 8.683], [0.032, 10.128, 4.282], [11.228, 8.556, 6.697], [3.24, 2.767, 0.634], [12.432, 4.489, 7.233], [7.734, 12.21, 2.279], [6.817, 4.391, 7.834], [0.817, 0.101, 9.321], [4.251, 4.133, 10.414], [5.486, 10.947, 13.571], [3.704, 6.299, 13.09], [6.253, 9.384, 9.837], [13.926, 0.353, 5.245], [8.871, 11.151, 7.999], [6.559, 5.746, 2.136], [13.836, 11.292, 7.558], [10.548, 2.388, 5.173], [1.129, 5.113, 13.111], [2.368, 9.819, 0.196]]}}, "structure_relaxed_by_dft": {"cubic_cell_side_angstrom": 14.465, "positions_angstrom": {"Ge": [[10.454, 6.155, 7.252], [4.753, 0.772, 1.02], [11.573, 12.16, 13.988], [9.081, 11.195, 4.691], [13.765, 12.407, 9.895], [1.761, 1.038, 4.039], [9.817, 10.989, 1.147], [8.973, 0.323, 4.695], [8.417, 5.468, 5.993], [5.893, 7.278, 4.139], [9.694, 4.358, 10.878], [8.186, 0.411, 2.299], [8.507, 2.739, 9.42], [7.656, 1.477, 12.82], [2.364, 8.554, 12.397], [1.859, 13.089, 14.315], [12.667, 12.158, 3.289], [12.41, 1.526, 3.511], [6.347, 11.915, 8.937], [1.802, 3.483, 11.074], [3.785, 4.37, 3.474], [0.234, 7.36, 11.57], [8.646, 4.964, 13.09], [1.218, 1.112, 11.701], [3.704, 9.655, 10.567], [10.133, 11.714, 10.231], [0.083, 4.973, 4.065], [7.476, 10.089, 12.175], [13.203, 5.596, 9.66], [12.5, 10.283, 12.488], [4.788, 8.686, 0.533], [13.245, 8.002, 5.059]], "Se": [[3.053, 14.388, 12.554], [13.503, 11.504, 0.958], [6.881, 1.416, 10.585], [11.658, 0.039, 1.824], [8.341, 9.083, 0.869], [2.144, 3.296, 5.031], [10.962, 10.224, 3.178], [8.579, 12.243, 11.957], [9.965, 1.157, 12.991], [3.19, 11.863, 9.854], [10.533, 13.126, 5.307], [6.025, 1.409, 2.927], [7.769, 7.724, 5.532], [7.211, 6.723, 12.541], [4.437, 6.011, 5.541], [0.204, 11.048, 11.655], [0.636, 4.1, 9.08], [11.749, 13.444, 10.613], [10.392, 5.528, 0.116], [13.061, 8.048, 13.298], [0.422, 6.887, 6.408], [12.021, 3.763, 11.037], [6.295, 14.292, 13.869], [11.351, 9.668, 10.465], [9.942, 1.19, 8.454], [12.541, 6.565, 3.342], [7.155, 3.41, 14.12], [3.647, 13.226, 1.597], [13.836, 1.293, 13.112]], "Sn": [[12.473, 2.081, 8.813], [5.446, 13.031, 4.749], [9.423, 6.925, 2.319], [0.783, 1.094, 0.981], [9.981, 2.194, 0.989], [4.898, 2.232, 6.18], [9.383, 8.302, 12.935], [2.578, 8.084, 4.914], [2.654, 10.936, 7.356], [14.155, 8.754, 1.488], [14.055, 8.589, 8.697]], "Te": [[9.528, 6.658, 9.642], [13.527, 3.348, 1.984], [5.609, 10.766, 6.579], [3.093, 14.156, 6.038], [7.128, 0.156, 6.583], [2.666, 8.156, 8.641], [1.942, 6.353, 2.53], [4.992, 9.543, 3.187], [8.454, 4.08, 3.726], [3.76, 1.873, 8.816], [0.111, 10.128, 4.289], [11.309, 8.605, 6.738], [3.143, 2.811, 0.672], [12.496, 4.586, 7.133], [7.732, 12.254, 2.387], [6.909, 4.22, 7.811], [0.708, 0.067, 9.327], [4.253, 4.062, 10.511], [5.411, 10.891, 13.546], [3.671, 6.311, 13.106], [6.266, 9.312, 9.873], [13.906, 0.576, 5.382], [8.868, 11.187, 8.073], [6.581, 5.853, 2.083], [13.771, 11.34, 7.544], [10.511, 2.458, 5.162], [1.098, 5.122, 13.078], [2.29, 9.806, 0.281]]}}, "run_times": ["melt and quench on a learned NEP in LAMMPS, and an anneal on PET-MAD-S 1.6, 6 runs (100 atoms): 744 to 1,258 s each on 4 vCPUs (AMD EPYC, Intel Xeon).", "r²SCAN+rVV10 relaxation in VASP, 6 runs (100 atoms): 406 to 1,716 s each on 16 vCPUs (AMD EPYC, Intel Xeon).", "r²SCAN response to a field in VASP, 2 runs (100 atoms): 3,739 to 4,741 s each on 16 vCPUs (AMD EPYC).", "r²SCAN+rVV10 force constants in VASP, 2 runs (100 atoms): 447 to 830 s each on 16 vCPUs (AMD EPYC).", "r²SCAN+rVV10 elastic constants in VASP, 6 runs (100 atoms): 731 to 1,064 s each on 16 vCPUs (AMD EPYC).", "HSE06 levels in VASP, 4 runs (100 atoms): 165 to 243 s each on 16 vCPUs (AMD EPYC, Intel Xeon).", "r²SCAN optical spectrum in VASP, 4 runs (100 atoms): 567 to 717 s each on 16 vCPUs (AMD EPYC).", "r²SCAN response to a field in VASP, with no result, 2 runs: 82 to 114 s each on 16 vCPUs (AMD EPYC)."]}